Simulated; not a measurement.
{"formula": "PdCuAg2", "space_group": "Pmma", "property": "plasma frequency and Fermi velocity", "method": {"name": "r²SCAN", "program": "The DFT code and BoltzTraP2 26.3.1", "known_error": "In our tests on 28 metals, its plasma frequencies missed the measured ones by 13% in the median and were mostly too high, most of all in the magnets Fe and FeSn, at 1.7 and 2.6 times the measured."}, "notes": ["BoltzTraP2 interpolated the bands from 4930 irreducible k-points. The sums over the Fermi surface are at 300 K, without spin–orbit coupling. The plasma frequency is Drude's, unscreened. All electrons are taken to have one mean free path λ, which isn't calculated. Correlations that make electrons heavier are left out."], "values": {"plasma_frequency_eV": 6.82, "rms_fermi_velocity_1e5_m_per_s": 9.95, "resistivity_times_mean_free_path_1e-16_ohm_m2": 10.9, "lowest_plasma_frequency_eV": 6.55, "highest_plasma_frequency_eV": 7.21, "resistivity_times_mean_free_path_along_best_axis_1e-16_ohm_m2": 10.1, "resistivity_times_mean_free_path_along_worst_axis_1e-16_ohm_m2": 11.6}, "structure": {"cell": {"a": 4.034, "b": 3.786, "c": 7.996}, "sites": [["Pd", "2e", 0.25, 0, 0.1131], ["Cu", "2f", 0.25, 0.5, 0.8897], ["Ag", "2e", 0.25, 0, 0.6396], ["Ag", "2f", 0.25, 0.5, 0.3652]], "relaxed_in": "r²SCAN", "starting_structure": "a calculated one from the Alexandria database"}, "ground_state": {"method": "r²SCAN", "program": "dft", "energy_above_hull_meV_per_atom": 58, "magnetic_order": "none"}, "notes_on_the_results": {"notes": ["The plasma frequency is 7.21 eV along b, 6.69 along a and 6.55 along c, with a root mean square of 6.82. On their own k-mesh, these sums have 0.27 states per eV and atom at the Fermi level.", "The resistivity times λ is 10.1 × 10⁻¹⁶ Ω m² along b, 11.0 along a and 11.6 along c, with a harmonic mean of 10.9."]}, "run_times": {"this_property": ["r²SCAN single point with band energies (8 atoms, 392 k-points, bands at 115 k-points): 19 s on 4 vCPUs (AMD EPYC).", "r²SCAN single point with band energies, 13 runs (8 atoms, 392 k-points): from 12 s (bands at 288 k-points) to 22 s (bands at 986 k-points) on 16 vCPUs (AMD EPYC), summing to 3.6 min.", "BoltzTraP2, band interpolation and Boltzmann transport, 4 runs (8 atoms, 6 bands): from 16 s (288 irreducible k-points) to 38 s (1,936 irreducible k-points) on 4 vCPUs (AMD EPYC), summing to 93 s.", "BoltzTraP2, band interpolation and Boltzmann transport (8 atoms, 6 bands, 4,930 irreducible k-points): 95 s on 32 vCPUs (AMD EPYC).", "Together these used 1.9 vCPU-hours."]}}